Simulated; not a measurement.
{"formula": "ZnPdGaO4", "space_group": "C2/m", "property": "magnetic moments under pressure", "method": {"name": "r²SCAN, from cells of slightly less and more volume with the shape and atoms relaxed, at 0 K", "program": "dft", "known_error": "In our tests of r²SCAN on three strongly magnetic metals, the net moment's fall with pressure was within 12% of the measured one in two of them, but three times too small in YFe₂, and in 29 crystals whose d ln m/d ln V was 1 or more, another meta-GGA found no magnetic order in half, and typically differed by a factor of two in the rest."}, "notes": ["The remaining notes are on the crystal's structure and ground state.", "Without a U, r²SCAN can turn an insulating oxide or halide with moments into a metal.", "r²SCAN can give a metal moments that are too large, or that the real one lacks, and can choose the wrong order."], "caution": "Some of these results are doubtful; see the notes after them.", "values": {"log_moment_slope_with_log_volume": 0.16, "hydrostatic_bulk_modulus_GPa": 180}, "structure": {"cell": {"a": 10.256, "b": 6.074, "c": 6.03, "beta": 125.04}, "sites": [["Zn", "4i", 0.3789, 0, 0.6223], ["Pd", "4e", 0.25, 0.25, 0], ["Ga", "2a", 0, 0, 0], ["Ga", "2c", 0, 0, 0.5], ["O", "4i", 0.2276, 0, 0.7138], ["O", "4i", 0.236, 0, 0.2144], ["O", "8j", 0.0091, 0.2236, 0.7611]], "relaxed_in": "r²SCAN", "starting_structure": "a calculated one from the Alexandria database"}, "ground_state": {"method": "r²SCAN", "program": "dft", "energy_above_hull_meV_per_atom": 84, "magnetic_order": "antiferromagnetic"}, "notes_on_the_results": {"notes": ["With 2% less and more volume (steps of 0.02 in ln V), and the shape and atoms relaxed, in the same magnetic order, the pressure changes by +3.77 and −3.43 GPa, which is a bulk modulus of 180 GPa. Each 1% of volume changes a by 0.28%, b by 0.38% and c by 0.38%, and the angles too.", "The integral of the spin density's size, which is 0.14 μB per atom, changes by −0.32% when squeezed and by +0.33% when stretched, so d ln m/d ln V is 0.16.", "A small strain leads to a lower energy, so the structure may be unstable, and these results are for it with its symmetry kept.", "The remaining notes are on the crystal's structure and ground state.", "The crystal's relaxation began in space group Imma with 14 atoms in the primitive cell, and didn't keep that symmetry."]}, "run_times": {"this_property": ["r²SCAN relaxation in a fixed cell, 7 runs (28 atoms, 288 k-points, spin-polarised): from 31 s (2 steps) to 97 s (5 steps) on 16 vCPUs (AMD EPYC), summing to 8.4 min."]}}